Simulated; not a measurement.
{"material": "amorphous La₀.₆Be₀.₄O₁.₃ on GaN", "family": "amorphous insulators on GaN and silicon carbide", "design": {"channel": "GaN", "host": "La", "guest": "Be", "share": 0.4, "nitrogen": 0}, "what": "one periodic stack of amorphous La₀.₆Be₀.₄O₁.₃ and GaN(0001), with two interfaces", "formula": "Be20Ga120La30H18N120O74", "method": "Quenched from the melt with the learned potential PET-MAD, and partly relaxed in r²SCAN with the channel's inner planes held. The barriers use this stack's line-up, HSE06 edges for the channel, and dielectric-dependent PBE0 edges for the vibrating glass. The channel is two mirrored halves, whose backs are capped with hydrogen and face each other across a gap.", "check_against_measurements": {"summary": "Barriers for holes were compared with 18 photoemission values from three groups, mostly of simple oxides on GaN. A change of insulator within one group's values was 0.63 eV off, against 1.03 eV for predicting no change, but among the metal oxides alone it was hardly better than predicting no change. Barriers for electrons failed the same check (1.6 eV off, no better than no change), and oxynitrides, the interface's own dipole and the other properties are unchecked.", "properties": {"barrier for holes": {"bar": "missed, with an error in a change of 0.63 eV, where 0.5 was allowed and predicting no change gives 1.03", "least_change_taken_as_resolved": "0.65 eV"}}, "failed": {"barrier for electrons": "an error in a change of 1.63 eV, against a bar of 0.50 and 1.60 for predicting no change"}}, "known_limit": "Against 12 measured cases on GaN and SiC, ten of this method's conduction edges were within about 0.8 eV, as often high as low. MgO's was about 3 eV too low, and that of an oxide of Al and Ti 1.5 eV too high. So a change in the barrier for electrons between insulators was no better than predicting none.", "caveats": ["By our own rule, a cell is partly crystallised if its cations' strongest Bragg peak is over half a perfect crystal's. Glassy ones have 0.15 to 0.4 of it, and some lie between.", "The hybrid's gaps of these glasses can miss those of real films by about 2 eV either way. Silica's is 9.9 eV against a measured 8.9 (Afanas'ev and Stesmans, 2000), and MgO's barriers on GaN are 2.3 eV for holes and 0.1 for electrons, against a measured 1.2 and 2.8 (Supardan and colleagues, 2019)."], "against_photoemission": "This very pair wasn't compared. In the check's La₂O₃ on GaN, the barrier for holes is 0.97 eV below one group's measured value. This design may miss by another amount.", "quench_ps": 13.8, "partly_crystallised": false, "strongest_bragg_peak_of_the_cations": 0.221, "barriers_ev": {"electrons": 1.578, "holes": 1.014}, "r2scan_gap_at_one_k_point_ev": 2.075, "largest_force_left_ev_angstrom": 0.184, "structure_from_learned_potential": {"lattice_angstrom": [[9.567, 5.524, 0.0], [-9.567, 5.524, 0.0], [0.0, 0.0, 47.544]], "sites_fractional": [["Ga", 0.0066, 0.4957, 0.5934], ["Ga", 0.1652, 0.8244, 0.5917], ["Ga", 0.0025, 0.0029, 0.5909], ["Ga", 0.1784, 0.3319, 0.592], ["Ga", 0.3423, 0.6739, 0.5899], ["Ga", 0.3295, 0.1536, 0.5899], ["Ga", 0.5032, 0.5008, 0.5907], ["Ga", 0.6717, 0.8359, 0.5873], ["Ga", 0.5012, 0.997, 0.5808], ["Ga", 0.661, 0.3281, 0.5922], ["Ga", 0.8352, 0.6644, 0.5826], ["Ga", 0.8365, 0.1638, 0.5908], ["N", 0.1667, 0.6614, 0.5772], ["N", 0.3302, 0.9895, 0.5752], ["N", 0.1699, 0.163, 0.5763], ["N", 0.3388, 0.504, 0.5773], ["N", 0.5068, 0.8342, 0.5736], ["N", 0.496, 0.328, 0.5775], ["N", 0.669, 0.666, 0.5754], ["N", 0.8378, 0.0016, 0.575], ["N", 0.6696, 0.1674, 0.5767], ["N", 0.8346, 0.4944, 0.5785], ["N", 0.0029, 0.8335, 0.5773], ["N", 0.0059, 0.3307, 0.5784], ["Ga", 0.1663, 0.6656, 0.5362], ["Ga", 0.3308, 0.999, 0.5342], ["Ga", 0.1668, 0.1668, 0.5357], ["Ga", 0.3335, 0.5, 0.5361], ["Ga", 0.5002, 0.8313, 0.5333], ["Ga", 0.4992, 0.3326, 0.5362], ["Ga", 0.6651, 0.6661, 0.5343], ["Ga", 0.8346, 0.001, 0.535], ["Ga", 0.6697, 0.169, 0.5348], ["Ga", 0.8341, 0.4971, 0.5356], ["Ga", 0.0024, 0.836, 0.5352], ["Ga", 0.0018, 0.3333, 0.5367], ["N", 0.0, 0.5, 0.5221], ["N", 0.1667, 0.8333, 0.5221], ["N", 0.0, 0.0, 0.5221], ["N", 0.1667, 0.3333, 0.5221], ["N", 0.3333, 0.6667, 0.5221], ["N", 0.3333, 0.1667, 0.5221], ["N", 0.5, 0.5, 0.5221], ["N", 0.6667, 0.8333, 0.5221], ["N", 0.5, 0.0, 0.5221], ["N", 0.6667, 0.3333, 0.5221], ["N", 0.8333, 0.6667, 0.5221], ["N", 0.8333, 0.1667, 0.5221], ["Ga", 0.0, 0.5, 0.4809], ["Ga", 0.1667, 0.8333, 0.4809], ["Ga", 0.0, 0.0, 0.4809], ["Ga", 0.1667, 0.3333, 0.4809], ["Ga", 0.3333, 0.6667, 0.4809], ["Ga", 0.3333, 0.1667, 0.4809], ["Ga", 0.5, 0.5, 0.4809], ["Ga", 0.6667, 0.8333, 0.4809], ["Ga", 0.5, 0.0, 0.4809], ["Ga", 0.6667, 0.3333, 0.4809], ["Ga", 0.8333, 0.6667, 0.4809], ["Ga", 0.8333, 0.1667, 0.4809], ["N", 0.1667, 0.6667, 0.4674], ["N", 0.3333, 1.0, 0.4674], ["N", 0.1667, 0.1667, 0.4674], ["N", 0.3333, 0.5, 0.4674], ["N", 0.5, 0.8333, 0.4674], ["N", 0.5, 0.3333, 0.4674], ["N", 0.6667, 0.6667, 0.4674], ["N", 0.8333, 1.0, 0.4674], ["N", 0.6667, 0.1667, 0.4674], ["N", 0.8333, 0.5, 0.4674], ["N", 0.0, 0.8333, 0.4674], ["N", 1.0, 0.3333, 0.4674], ["Ga", 0.1667, 0.6667, 0.4263], ["Ga", 0.3333, 1.0, 0.4263], ["Ga", 0.1667, 0.1667, 0.4263], ["Ga", 0.3333, 0.5, 0.4263], ["Ga", 0.5, 0.8333, 0.4263], ["Ga", 0.5, 0.3333, 0.4263], ["Ga", 0.6667, 0.6667, 0.4263], ["Ga", 0.8333, 1.0, 0.4263], ["Ga", 0.6667, 0.1667, 0.4263], ["Ga", 0.8333, 0.5, 0.4263], ["Ga", 0.0, 0.8333, 0.4263], ["Ga", 1.0, 0.3333, 0.4263], ["N", 0.0, 0.5, 0.4128], ["N", 0.1667, 0.8333, 0.4128], ["N", 0.0, 0.0, 0.4128], ["N", 0.1667, 0.3333, 0.4128], ["N", 0.3333, 0.6667, 0.4128], ["N", 0.3333, 0.1667, 0.4128], ["N", 0.5, 0.5, 0.4128], ["N", 0.6667, 0.8333, 0.4128], ["N", 0.5, 0.0, 0.4128], ["N", 0.6667, 0.3333, 0.4128], ["N", 0.8333, 0.6667, 0.4128], ["N", 0.8333, 0.1667, 0.4128], ["Ga", 0.0, 0.5, 0.3716], ["Ga", 0.1667, 0.8333, 0.3716], ["Ga", 0.0, 0.0, 0.3716], ["Ga", 0.1667, 0.3333, 0.3716], ["Ga", 0.3333, 0.6667, 0.3716], ["Ga", 0.3333, 0.1667, 0.3716], ["Ga", 0.5, 0.5, 0.3716], ["Ga", 0.6667, 0.8333, 0.3716], ["Ga", 0.5, 0.0, 0.3716], ["Ga", 0.6667, 0.3333, 0.3716], ["Ga", 0.8333, 0.6667, 0.3716], ["Ga", 0.8333, 0.1667, 0.3716], ["N", 0.1667, 0.6667, 0.3582], ["N", 0.3333, 1.0, 0.3582], ["N", 0.1667, 0.1667, 0.3582], ["N", 0.3333, 0.5, 0.3582], ["N", 0.5, 0.8333, 0.3582], ["N", 0.5, 0.3333, 0.3582], ["N", 0.6667, 0.6667, 0.3582], ["N", 0.8333, 1.0, 0.3582], ["N", 0.6667, 0.1667, 0.3582], ["N", 0.8333, 0.5, 0.3582], ["N", 0.0, 0.8333, 0.3582], ["N", 1.0, 0.3333, 0.3582], ["H", 0.3333, 1.0, 0.3367], ["H", 0.1667, 0.1667, 0.3367], ["H", 0.3333, 0.5, 0.3367], ["H", 0.5, 0.8333, 0.3367], ["H", 0.6667, 0.6667, 0.3367], ["H", 0.6667, 0.1667, 0.3367], ["H", 0.8333, 0.5, 0.3367], ["H", 0.0, 0.8333, 0.3367], ["H", 1.0, 0.3333, 0.3367], ["Ga", 0.0004, 0.4972, 0.0019], ["Ga", 0.1596, 0.8254, 0.0026], ["Ga", 0.003, 0.9971, 0.0014], ["Ga", 0.1682, 0.3291, 0.0012], ["Ga", 0.3295, 0.6632, 0.0016], ["Ga", 0.3304, 0.1645, 0.0021], ["Ga", 0.4956, 0.4966, 0.9991], ["Ga", 0.661, 0.829, 0.0007], ["Ga", 0.4946, 0.9989, 0.998], ["Ga", 0.6615, 0.3292, 0.9983], ["Ga", 0.8258, 0.6674, 0.0019], ["Ga", 0.8362, 0.162, 0.9963], ["N", 0.1642, 0.6622, 0.0158], ["N", 0.3284, 0.9955, 0.0137], ["N", 0.1654, 0.1637, 0.0154], ["N", 0.3316, 0.4976, 0.0138], ["N", 0.4964, 0.8344, 0.0129], ["N", 0.4985, 0.3321, 0.0135], ["N", 0.6586, 0.6629, 0.0149], ["N", 0.8324, 0.9963, 0.0123], ["N", 0.6683, 0.1639, 0.0114], ["N", 0.8294, 0.4972, 0.012], ["N", 0.9952, 0.8289, 0.0149], ["N", 0.9981, 0.3276, 0.0128], ["Ga", 0.1667, 0.6661, 0.0558], ["Ga", 0.3335, 0.9996, 0.0547], ["Ga", 0.1667, 0.1664, 0.0556], ["Ga", 0.3337, 0.4997, 0.0547], ["Ga", 0.4997, 0.8342, 0.0543], ["Ga", 0.5005, 0.334, 0.0545], ["Ga", 0.6651, 0.6661, 0.0551], ["Ga", 0.8332, 0.0002, 0.054], ["Ga", 0.6675, 0.1663, 0.0533], ["Ga", 0.8323, 0.4992, 0.0542], ["Ga", 0.9995, 0.833, 0.0555], ["Ga", 0.9993, 0.3316, 0.0543], ["N", 0.0, 0.5, 0.0681], ["N", 0.1667, 0.8333, 0.0681], ["N", 0.0, 0.0, 0.0681], ["N", 0.1667, 0.3333, 0.0681], ["N", 0.3333, 0.6667, 0.0681], ["N", 0.3333, 0.1667, 0.0681], ["N", 0.5, 0.5, 0.0681], ["N", 0.6667, 0.8333, 0.0681], ["N", 0.5, 0.0, 0.0681], ["N", 0.6667, 0.3333, 0.0681], ["N", 0.8333, 0.6667, 0.0681], ["N", 0.8333, 0.1667, 0.0681], ["Ga", 0.0, 0.5, 0.1093], ["Ga", 0.1667, 0.8333, 0.1093], ["Ga", 0.0, 0.0, 0.1093], ["Ga", 0.1667, 0.3333, 0.1093], ["Ga", 0.3333, 0.6667, 0.1093], ["Ga", 0.3333, 0.1667, 0.1093], ["Ga", 0.5, 0.5, 0.1093], ["Ga", 0.6667, 0.8333, 0.1093], ["Ga", 0.5, 0.0, 0.1093], ["Ga", 0.6667, 0.3333, 0.1093], ["Ga", 0.8333, 0.6667, 0.1093], ["Ga", 0.8333, 0.1667, 0.1093], ["N", 0.1667, 0.6667, 0.1227], ["N", 0.3333, 1.0, 0.1227], ["N", 0.1667, 0.1667, 0.1227], ["N", 0.3333, 0.5, 0.1227], ["N", 0.5, 0.8333, 0.1227], ["N", 0.5, 0.3333, 0.1227], ["N", 0.6667, 0.6667, 0.1227], ["N", 0.8333, 1.0, 0.1227], ["N", 0.6667, 0.1667, 0.1227], ["N", 0.8333, 0.5, 0.1227], ["N", 0.0, 0.8333, 0.1227], ["N", 1.0, 0.3333, 0.1227], ["Ga", 0.1667, 0.6667, 0.1639], ["Ga", 0.3333, 1.0, 0.1639], ["Ga", 0.1667, 0.1667, 0.1639], ["Ga", 0.3333, 0.5, 0.1639], ["Ga", 0.5, 0.8333, 0.1639], ["Ga", 0.5, 0.3333, 0.1639], ["Ga", 0.6667, 0.6667, 0.1639], ["Ga", 0.8333, 1.0, 0.1639], ["Ga", 0.6667, 0.1667, 0.1639], ["Ga", 0.8333, 0.5, 0.1639], ["Ga", 0.0, 0.8333, 0.1639], ["Ga", 1.0, 0.3333, 0.1639], ["N", 0.0, 0.5, 0.1773], ["N", 0.1667, 0.8333, 0.1773], ["N", 0.0, 0.0, 0.1773], ["N", 0.1667, 0.3333, 0.1773], ["N", 0.3333, 0.6667, 0.1773], ["N", 0.3333, 0.1667, 0.1773], ["N", 0.5, 0.5, 0.1773], ["N", 0.6667, 0.8333, 0.1773], ["N", 0.5, 0.0, 0.1773], ["N", 0.6667, 0.3333, 0.1773], ["N", 0.8333, 0.6667, 0.1773], ["N", 0.8333, 0.1667, 0.1773], ["Ga", 0.0, 0.5, 0.2185], ["Ga", 0.1667, 0.8333, 0.2185], ["Ga", 0.0, 0.0, 0.2185], ["Ga", 0.1667, 0.3333, 0.2185], ["Ga", 0.3333, 0.6667, 0.2185], ["Ga", 0.3333, 0.1667, 0.2185], ["Ga", 0.5, 0.5, 0.2185], ["Ga", 0.6667, 0.8333, 0.2185], ["Ga", 0.5, 0.0, 0.2185], ["Ga", 0.6667, 0.3333, 0.2185], ["Ga", 0.8333, 0.6667, 0.2185], ["Ga", 0.8333, 0.1667, 0.2185], ["N", 0.1667, 0.6667, 0.232], ["N", 0.3333, 1.0, 0.232], ["N", 0.1667, 0.1667, 0.232], ["N", 0.3333, 0.5, 0.232], ["N", 0.5, 0.8333, 0.232], ["N", 0.5, 0.3333, 0.232], ["N", 0.6667, 0.6667, 0.232], ["N", 0.8333, 1.0, 0.232], ["N", 0.6667, 0.1667, 0.232], ["N", 0.8333, 0.5, 0.232], ["N", 0.0, 0.8333, 0.232], ["N", 1.0, 0.3333, 0.232], ["H", 0.3333, 1.0, 0.2534], ["H", 0.1667, 0.1667, 0.2534], ["H", 0.3333, 0.5, 0.2534], ["H", 0.5, 0.8333, 0.2534], ["H", 0.6667, 0.6667, 0.2534], ["H", 0.6667, 0.1667, 0.2534], ["H", 0.8333, 0.5, 0.2534], ["H", 0.0, 0.8333, 0.2534], ["H", 1.0, 0.3333, 0.2534], ["O", 0.0802, 0.4537, 0.7766], ["O", 0.0446, 0.0113, 0.9632], ["O", 0.2716, 0.1726, 0.6903], ["O", 0.0135, 0.4919, 0.6323], ["La", 0.1004, 0.0504, 0.8744], ["O", 0.109, 0.9184, 0.7965], ["La", 0.3995, 0.0582, 0.7097], ["Be", 0.6419, 0.062, 0.7484], ["O", 0.6265, 0.0385, 0.7104], ["O", 0.3154, 0.5071, 0.9071], ["O", 0.1698, 0.1554, 0.9194], ["O", 0.4954, 0.7687, 0.6798], ["O", 0.8678, 0.3293, 0.821], ["O", 0.598, 0.631, 0.866], ["La", 0.0458, 0.2235, 0.6614], ["O", 0.9117, 0.0009, 0.8072], ["La", 0.9556, 0.7253, 0.7152], ["La", 0.053, 0.4368, 0.7256], ["O", 0.545, 0.5213, 0.6281], ["O", 0.0713, 0.616, 0.6981], ["O", 0.3027, 0.6585, 0.9632], ["O", 0.9669, 0.8023, 0.853], ["O", 0.1192, 0.1587, 0.7757], ["Be", 0.4749, 0.1689, 0.9523], ["La", 0.9022, 0.5961, 0.9348], ["O", 0.4953, 0.0488, 0.7592], ["O", 0.3298, 0.1674, 0.9624], ["La", 0.2276, 0.9506, 0.9298], ["Be", 0.1426, 0.6037, 0.7893], ["La", 0.3396, 0.1008, 0.7837], ["La", 0.461, 0.7367, 0.9262], ["O", 0.3604, 0.9442, 0.6671], ["O", 0.6443, 0.3094, 0.6302], ["La", 0.5905, 0.9783, 0.6572], ["O", 0.2211, 0.3253, 0.629], ["O", 0.0266, 0.513, 0.9631], ["La", 0.2284, 0.6626, 0.6591], ["O", 0.0956, 0.5954, 0.8654], ["O", 0.3255, 0.1027, 0.6272], ["Be", 0.1485, 0.0776, 0.7088], ["La", 0.849, 0.4256, 0.8643], ["O", 0.8564, 0.1553, 0.9568], ["O", 0.9879, 0.8299, 0.9102], ["O", 0.0081, 0.0803, 0.7068], ["O", 0.1328, 0.7825, 0.9647], ["O", 0.6389, 0.9589, 0.9045], ["O", 0.1599, 0.963, 0.7261], ["O", 0.8547, 0.966, 0.8794], ["Be", 0.0086, 0.7785, 0.7829], ["O", 0.328, 0.3115, 0.869], ["O", 0.6487, 0.8076, 0.9618], ["O", 0.8065, 0.9755, 0.6686], ["O", 0.8016, 0.2043, 0.7463], ["La", 0.5166, 0.8847, 0.803], ["O", 0.0331, 0.6551, 0.7892], ["Be", 0.6486, 0.6544, 0.953], ["La", 0.5523, 0.7657, 0.726], ["La", 0.7549, 0.7792, 0.832], ["La", 0.8207, 0.4285, 0.7833], ["O", 0.6529, 0.6752, 0.9194], ["O", 0.7874, 0.8307, 0.7128], ["La", 0.8501, 0.9342, 0.9326], ["La", 0.6039, 0.4358, 0.7232], ["O", 0.8002, 0.6838, 0.9637], ["O", 0.2665, 0.3969, 0.8215], ["O", 0.6292, 0.3079, 0.9595], ["Be", 0.074, 0.0412, 0.8037], ["La", 0.4047, 0.3539, 0.9188], ["La", 0.4001, 0.4887, 0.7788], ["O", 0.5252, 0.6767, 0.8099], ["O", 0.82, 0.1358, 0.6292], ["O", 0.8948, 0.7736, 0.7631], ["O", 0.1635, 0.6749, 0.9205], ["O", 0.5716, 0.2695, 0.6898], ["O", 0.1967, 0.4381, 0.6871], ["O", 0.1839, 0.3044, 0.963], ["O", 0.8006, 0.5953, 0.8876], ["O", 0.2794, 0.6963, 0.8045], ["O", 0.66, 0.935, 0.7616], ["Be", 0.2768, 0.9603, 0.642], ["O", 0.3564, 0.762, 0.8798], ["Be", 0.2, 0.6766, 0.8894], ["La", 0.168, 0.7972, 0.8355], ["O", 0.6186, 0.6222, 0.7533], ["Be", 0.3341, 0.4865, 0.7037], ["Be", 0.8315, 0.9889, 0.6354], ["O", 0.3882, 0.7425, 0.6253], ["La", 0.479, 0.0204, 0.8708], ["O", 0.3981, 0.9967, 0.8221], ["Be", 0.771, 0.1773, 0.714], ["Be", 0.7109, 0.9554, 0.8761], ["La", 0.8145, 0.4111, 0.663], ["Be", 0.9267, 0.7474, 0.8828], ["O", 0.2408, 0.9502, 0.8779], ["O", 0.7778, 0.5884, 0.682], ["O", 0.1822, 0.135, 0.8279], ["La", 0.9045, 0.9958, 0.7556], ["O", 0.981, 0.0171, 0.6282], ["O", 0.8377, 0.5007, 0.7371], ["La", 0.6497, 0.6889, 0.6619], ["O", 0.8788, 0.2744, 0.692], ["La", 0.6979, 0.1821, 0.9267], ["La", 0.0268, 0.2651, 0.8083], ["La", 0.3763, 0.5769, 0.8563], ["Be", 0.1703, 0.6675, 0.9547], ["Be", 0.1689, 0.1594, 0.9535], ["O", 0.4751, 0.5029, 0.6929], ["O", 0.6318, 0.9249, 0.8472], ["Be", 0.8672, 0.9623, 0.6953], ["O", 0.6782, 0.2186, 0.8767], ["O", 0.3322, 0.5441, 0.7342], ["La", 0.0957, 0.397, 0.931], ["O", 0.897, 0.394, 0.9113], ["O", 0.7422, 0.5796, 0.7993], ["O", 0.4575, 0.157, 0.9177], ["O", 0.5082, 0.5174, 0.9605], ["O", 0.4616, 0.3186, 0.7633], ["Be", 0.7447, 0.6547, 0.7721], ["La", 0.4247, 0.3076, 0.6539], ["Be", 0.6806, 0.6321, 0.8912], ["O", 0.1645, 0.8199, 0.63], ["O", 0.4752, 0.0223, 0.9598], ["O", 0.688, 0.8555, 0.6252], ["Be", 0.2778, 0.2838, 0.8394]]}, "structure_after_r2scan": {"lattice_angstrom": [[9.567, 5.524, 0.0], [-9.567, 5.524, 0.0], [0.0, 0.0, 47.544]], "sites_fractional": [["Ga", 0.0081, 0.4986, 0.5936], ["Ga", 0.1652, 0.8303, 0.5918], ["Ga", 0.0033, 0.0069, 0.5913], ["Ga", 0.1785, 0.3358, 0.5919], ["Ga", 0.3482, 0.6886, 0.5888], ["Ga", 0.3309, 0.1566, 0.5895], ["Ga", 0.5049, 0.5051, 0.5906], ["Ga", 0.6752, 0.8394, 0.5866], ["Ga", 0.4901, 0.9799, 0.587], ["Ga", 0.6595, 0.3255, 0.5922], ["Ga", 0.8362, 0.6651, 0.5829], ["Ga", 0.8346, 0.1664, 0.5903], ["N", 0.1682, 0.6662, 0.5775], ["N", 0.3303, 0.9918, 0.5753], ["N", 0.1711, 0.167, 0.5763], ["N", 0.3398, 0.5112, 0.578], ["N", 0.5122, 0.8331, 0.5716], ["N", 0.4972, 0.332, 0.5775], ["N", 0.6712, 0.6681, 0.5753], ["N", 0.8407, 0.0059, 0.5747], ["N", 0.6604, 0.159, 0.5779], ["N", 0.8349, 0.4946, 0.5785], ["N", 0.0019, 0.836, 0.5772], ["N", 0.006, 0.3337, 0.5782], ["Ga", 0.1663, 0.6664, 0.5363], ["Ga", 0.3326, 0.9991, 0.535], ["Ga", 0.1669, 0.167, 0.5358], ["Ga", 0.3338, 0.5016, 0.5364], ["Ga", 0.501, 0.8332, 0.5327], ["Ga", 0.4992, 0.3328, 0.5363], ["Ga", 0.6655, 0.6668, 0.5344], ["Ga", 0.8349, 0.0016, 0.5349], ["Ga", 0.6659, 0.1653, 0.5362], ["Ga", 0.8338, 0.4969, 0.5358], ["Ga", 0.0025, 0.8365, 0.5354], ["Ga", 0.0015, 0.3334, 0.5367], ["N", 0.0, 0.5, 0.5221], ["N", 0.1667, 0.8333, 0.5221], ["N", 0.0, 0.0, 0.5221], ["N", 0.1667, 0.3333, 0.5221], ["N", 0.3333, 0.6667, 0.5221], ["N", 0.3333, 0.1667, 0.5221], ["N", 0.5, 0.5, 0.5221], ["N", 0.6667, 0.8333, 0.5221], ["N", 0.5, 0.0, 0.5221], ["N", 0.6667, 0.3333, 0.5221], ["N", 0.8333, 0.6667, 0.5221], ["N", 0.8333, 0.1667, 0.5221], ["Ga", 0.0, 0.5, 0.4809], ["Ga", 0.1667, 0.8333, 0.4809], ["Ga", 0.0, 0.0, 0.4809], ["Ga", 0.1667, 0.3333, 0.4809], ["Ga", 0.3333, 0.6667, 0.4809], ["Ga", 0.3333, 0.1667, 0.4809], ["Ga", 0.5, 0.5, 0.4809], ["Ga", 0.6667, 0.8333, 0.4809], ["Ga", 0.5, 0.0, 0.4809], ["Ga", 0.6667, 0.3333, 0.4809], ["Ga", 0.8333, 0.6667, 0.4809], ["Ga", 0.8333, 0.1667, 0.4809], ["N", 0.1667, 0.6667, 0.4674], ["N", 0.3333, 1.0, 0.4674], ["N", 0.1667, 0.1667, 0.4674], ["N", 0.3333, 0.5, 0.4674], ["N", 0.5, 0.8333, 0.4674], ["N", 0.5, 0.3333, 0.4674], ["N", 0.6667, 0.6667, 0.4674], ["N", 0.8333, 1.0, 0.4674], ["N", 0.6667, 0.1667, 0.4674], ["N", 0.8333, 0.5, 0.4674], ["N", 0.0, 0.8333, 0.4674], ["N", 1.0, 0.3333, 0.4674], ["Ga", 0.1667, 0.6667, 0.4263], ["Ga", 0.3333, 1.0, 0.4263], ["Ga", 0.1667, 0.1667, 0.4263], ["Ga", 0.3333, 0.5, 0.4263], ["Ga", 0.5, 0.8333, 0.4263], ["Ga", 0.5, 0.3333, 0.4263], ["Ga", 0.6667, 0.6667, 0.4263], ["Ga", 0.8333, 1.0, 0.4263], ["Ga", 0.6667, 0.1667, 0.4263], ["Ga", 0.8333, 0.5, 0.4263], ["Ga", 0.0, 0.8333, 0.4263], ["Ga", 1.0, 0.3333, 0.4263], ["N", 0.0, 0.5, 0.4128], ["N", 0.1667, 0.8333, 0.4128], ["N", 0.0, 0.0, 0.4128], ["N", 0.1667, 0.3333, 0.4128], ["N", 0.3333, 0.6667, 0.4128], ["N", 0.3333, 0.1667, 0.4128], ["N", 0.5, 0.5, 0.4128], ["N", 0.6667, 0.8333, 0.4128], ["N", 0.5, 0.0, 0.4128], ["N", 0.6667, 0.3333, 0.4128], ["N", 0.8333, 0.6667, 0.4128], ["N", 0.8333, 0.1667, 0.4128], ["Ga", 0.0, 0.5, 0.3716], ["Ga", 0.1667, 0.8333, 0.3716], ["Ga", 0.0, 0.0, 0.3716], ["Ga", 0.1667, 0.3333, 0.3716], ["Ga", 0.3333, 0.6667, 0.3716], ["Ga", 0.3333, 0.1667, 0.3716], ["Ga", 0.5, 0.5, 0.3716], ["Ga", 0.6667, 0.8333, 0.3716], ["Ga", 0.5, 0.0, 0.3716], ["Ga", 0.6667, 0.3333, 0.3716], ["Ga", 0.8333, 0.6667, 0.3716], ["Ga", 0.8333, 0.1667, 0.3716], ["N", 0.1667, 0.6667, 0.3582], ["N", 0.3333, 1.0, 0.3582], ["N", 0.1667, 0.1667, 0.3582], ["N", 0.3333, 0.5, 0.3582], ["N", 0.5, 0.8333, 0.3582], ["N", 0.5, 0.3333, 0.3582], ["N", 0.6667, 0.6667, 0.3582], ["N", 0.8333, 1.0, 0.3582], ["N", 0.6667, 0.1667, 0.3582], ["N", 0.8333, 0.5, 0.3582], ["N", 0.0, 0.8333, 0.3582], ["N", 1.0, 0.3333, 0.3582], ["H", 0.3333, 1.0, 0.3367], ["H", 0.1667, 0.1667, 0.3367], ["H", 0.3333, 0.5, 0.3367], ["H", 0.5, 0.8333, 0.3367], ["H", 0.6667, 0.6667, 0.3367], ["H", 0.6667, 0.1667, 0.3367], ["H", 0.8333, 0.5, 0.3367], ["H", 0.0, 0.8333, 0.3367], ["H", 1.0, 0.3333, 0.3367], ["Ga", 0.0007, 0.5015, 0.0018], ["Ga", 0.1605, 0.8299, 0.0029], ["Ga", 0.0036, 0.0009, 0.0012], ["Ga", 0.168, 0.3331, 0.0016], ["Ga", 0.3298, 0.6665, 0.0016], ["Ga", 0.3304, 0.1682, 0.0019], ["Ga", 0.4961, 0.4996, 0.9991], ["Ga", 0.6612, 0.8322, 0.0008], ["Ga", 0.4943, 0.0027, 0.9978], ["Ga", 0.6613, 0.3322, 0.9985], ["Ga", 0.8257, 0.6704, 0.0018], ["Ga", 0.8356, 0.1651, 0.9965], ["N", 0.1646, 0.6659, 0.0158], ["N", 0.3291, 0.9997, 0.0139], ["N", 0.1658, 0.1673, 0.0154], ["N", 0.3324, 0.5013, 0.0139], ["N", 0.4966, 0.8378, 0.0129], ["N", 0.4985, 0.335, 0.0137], ["N", 0.6588, 0.6658, 0.015], ["N", 0.833, 0.9995, 0.0124], ["N", 0.668, 0.1666, 0.0116], ["N", 0.8296, 0.5004, 0.0122], ["N", 0.9952, 0.8323, 0.0148], ["N", 0.9978, 0.3314, 0.0128], ["Ga", 0.1667, 0.6665, 0.0557], ["Ga", 0.3337, 0.0002, 0.0547], ["Ga", 0.1668, 0.1667, 0.0555], ["Ga", 0.3339, 0.5003, 0.0547], ["Ga", 0.4996, 0.8347, 0.0542], ["Ga", 0.5004, 0.3343, 0.0545], ["Ga", 0.665, 0.6663, 0.0551], ["Ga", 0.8333, 0.0005, 0.0539], ["Ga", 0.6673, 0.1665, 0.0532], ["Ga", 0.8322, 0.4996, 0.0541], ["Ga", 0.9993, 0.8334, 0.0553], ["Ga", 0.9991, 0.3321, 0.0542], ["N", 0.0, 0.5, 0.0681], ["N", 0.1667, 0.8333, 0.0681], ["N", 0.0, 0.0, 0.0681], ["N", 0.1667, 0.3333, 0.0681], ["N", 0.3333, 0.6667, 0.0681], ["N", 0.3333, 0.1667, 0.0681], ["N", 0.5, 0.5, 0.0681], ["N", 0.6667, 0.8333, 0.0681], ["N", 0.5, 0.0, 0.0681], ["N", 0.6667, 0.3333, 0.0681], ["N", 0.8333, 0.6667, 0.0681], ["N", 0.8333, 0.1667, 0.0681], ["Ga", 0.0, 0.5, 0.1093], ["Ga", 0.1667, 0.8333, 0.1093], ["Ga", 0.0, 0.0, 0.1093], ["Ga", 0.1667, 0.3333, 0.1093], ["Ga", 0.3333, 0.6667, 0.1093], ["Ga", 0.3333, 0.1667, 0.1093], ["Ga", 0.5, 0.5, 0.1093], ["Ga", 0.6667, 0.8333, 0.1093], ["Ga", 0.5, 0.0, 0.1093], ["Ga", 0.6667, 0.3333, 0.1093], ["Ga", 0.8333, 0.6667, 0.1093], ["Ga", 0.8333, 0.1667, 0.1093], ["N", 0.1667, 0.6667, 0.1227], ["N", 0.3333, 1.0, 0.1227], ["N", 0.1667, 0.1667, 0.1227], ["N", 0.3333, 0.5, 0.1227], ["N", 0.5, 0.8333, 0.1227], ["N", 0.5, 0.3333, 0.1227], ["N", 0.6667, 0.6667, 0.1227], ["N", 0.8333, 1.0, 0.1227], ["N", 0.6667, 0.1667, 0.1227], ["N", 0.8333, 0.5, 0.1227], ["N", 0.0, 0.8333, 0.1227], ["N", 1.0, 0.3333, 0.1227], ["Ga", 0.1667, 0.6667, 0.1639], ["Ga", 0.3333, 1.0, 0.1639], ["Ga", 0.1667, 0.1667, 0.1639], ["Ga", 0.3333, 0.5, 0.1639], ["Ga", 0.5, 0.8333, 0.1639], ["Ga", 0.5, 0.3333, 0.1639], ["Ga", 0.6667, 0.6667, 0.1639], ["Ga", 0.8333, 1.0, 0.1639], ["Ga", 0.6667, 0.1667, 0.1639], ["Ga", 0.8333, 0.5, 0.1639], ["Ga", 0.0, 0.8333, 0.1639], ["Ga", 1.0, 0.3333, 0.1639], ["N", 0.0, 0.5, 0.1773], ["N", 0.1667, 0.8333, 0.1773], ["N", 0.0, 0.0, 0.1773], ["N", 0.1667, 0.3333, 0.1773], ["N", 0.3333, 0.6667, 0.1773], ["N", 0.3333, 0.1667, 0.1773], ["N", 0.5, 0.5, 0.1773], ["N", 0.6667, 0.8333, 0.1773], ["N", 0.5, 0.0, 0.1773], ["N", 0.6667, 0.3333, 0.1773], ["N", 0.8333, 0.6667, 0.1773], ["N", 0.8333, 0.1667, 0.1773], ["Ga", 0.0, 0.5, 0.2185], ["Ga", 0.1667, 0.8333, 0.2185], ["Ga", 0.0, 0.0, 0.2185], ["Ga", 0.1667, 0.3333, 0.2185], ["Ga", 0.3333, 0.6667, 0.2185], ["Ga", 0.3333, 0.1667, 0.2185], ["Ga", 0.5, 0.5, 0.2185], ["Ga", 0.6667, 0.8333, 0.2185], ["Ga", 0.5, 0.0, 0.2185], ["Ga", 0.6667, 0.3333, 0.2185], ["Ga", 0.8333, 0.6667, 0.2185], ["Ga", 0.8333, 0.1667, 0.2185], ["N", 0.1667, 0.6667, 0.232], ["N", 0.3333, 1.0, 0.232], ["N", 0.1667, 0.1667, 0.232], ["N", 0.3333, 0.5, 0.232], ["N", 0.5, 0.8333, 0.232], ["N", 0.5, 0.3333, 0.232], ["N", 0.6667, 0.6667, 0.232], ["N", 0.8333, 1.0, 0.232], ["N", 0.6667, 0.1667, 0.232], ["N", 0.8333, 0.5, 0.232], ["N", 0.0, 0.8333, 0.232], ["N", 1.0, 0.3333, 0.232], ["H", 0.3333, 1.0, 0.2534], ["H", 0.1667, 0.1667, 0.2534], ["H", 0.3333, 0.5, 0.2534], ["H", 0.5, 0.8333, 0.2534], ["H", 0.6667, 0.6667, 0.2534], ["H", 0.6667, 0.1667, 0.2534], ["H", 0.8333, 0.5, 0.2534], ["H", 0.0, 0.8333, 0.2534], ["H", 1.0, 0.3333, 0.2534], ["O", 0.0836, 0.4817, 0.7747], ["O", 0.0444, 0.0203, 0.963], ["O", 0.28, 0.1979, 0.692], ["O", 0.0208, 0.5042, 0.6323], ["La", 0.0987, 0.0683, 0.874], ["O", 0.0995, 0.9409, 0.7979], ["La", 0.4049, 0.0774, 0.7089], ["Be", 0.6388, 0.0748, 0.7466], ["O", 0.6286, 0.056, 0.7093], ["O", 0.3199, 0.5246, 0.9071], ["O", 0.1687, 0.1711, 0.9194], ["O", 0.4858, 0.7819, 0.6761], ["O", 0.8696, 0.3574, 0.8196], ["O", 0.6049, 0.6548, 0.8655], ["La", 0.0437, 0.2403, 0.6609], ["O", 0.8995, 0.0219, 0.8047], ["La", 0.9592, 0.7493, 0.7148], ["La", 0.0604, 0.4657, 0.7241], ["O", 0.5452, 0.5339, 0.628], ["O", 0.0954, 0.6571, 0.6977], ["O", 0.3025, 0.6657, 0.9633], ["O", 0.9618, 0.8188, 0.8531], ["O", 0.1153, 0.1777, 0.7745], ["Be", 0.4741, 0.1762, 0.952], ["La", 0.9065, 0.6087, 0.9342], ["O", 0.4968, 0.0716, 0.7571], ["O", 0.3291, 0.1747, 0.9624], ["La", 0.2258, 0.9615, 0.9296], ["Be", 0.145, 0.6309, 0.7876], ["La", 0.3272, 0.1143, 0.7795], ["La", 0.4612, 0.7524, 0.9263], ["O", 0.3531, 0.9559, 0.6674], ["O", 0.645, 0.3151, 0.6303], ["La", 0.5935, 0.0011, 0.6558], ["O", 0.2213, 0.3352, 0.629], ["O", 0.0276, 0.5237, 0.9632], ["La", 0.2338, 0.6905, 0.6581], ["O", 0.0956, 0.6182, 0.8655], ["O", 0.3264, 0.1141, 0.6271], ["Be", 0.1567, 0.1004, 0.7105], ["La", 0.8524, 0.4419, 0.8643], ["O", 0.8523, 0.1576, 0.9572], ["O", 0.9858, 0.8423, 0.9102], ["O", 0.0111, 0.0891, 0.7054], ["O", 0.1354, 0.7935, 0.965], ["O", 0.6372, 0.9734, 0.9049], ["O", 0.1761, 0.9953, 0.7297], ["O", 0.8577, 0.9928, 0.8805], ["Be", 0.0068, 0.8045, 0.7823], ["O", 0.3235, 0.3282, 0.8685], ["O", 0.6484, 0.8116, 0.9621], ["O", 0.8036, 0.989, 0.6681], ["O", 0.8054, 0.2105, 0.7456], ["La", 0.515, 0.9072, 0.8023], ["O", 0.0368, 0.6838, 0.7873], ["Be", 0.6471, 0.6605, 0.9528], ["La", 0.5484, 0.7811, 0.7236], ["La", 0.7565, 0.8025, 0.8307], ["La", 0.8235, 0.4581, 0.7822], ["O", 0.6491, 0.6811, 0.9194], ["O", 0.7842, 0.8436, 0.7115], ["La", 0.8491, 0.9446, 0.9326], ["La", 0.6012, 0.4538, 0.7226], ["O", 0.7987, 0.6856, 0.9637], ["O", 0.2659, 0.4236, 0.8212], ["O", 0.6287, 0.3124, 0.9599], ["Be", 0.0634, 0.0635, 0.8029], ["La", 0.4054, 0.3666, 0.9182], ["La", 0.4006, 0.5117, 0.7783], ["O", 0.5252, 0.6981, 0.8098], ["O", 0.8252, 0.1485, 0.6288], ["O", 0.8932, 0.7969, 0.7621], ["O", 0.1688, 0.6917, 0.9207], ["O", 0.5788, 0.2917, 0.6889], ["O", 0.1976, 0.458, 0.6854], ["O", 0.1825, 0.3134, 0.9634], ["O", 0.8002, 0.6074, 0.8877], ["O", 0.2804, 0.72, 0.8036], ["O", 0.6468, 0.9439, 0.76], ["Be", 0.2725, 0.9711, 0.6416], ["O", 0.3582, 0.7818, 0.8798], ["Be", 0.2024, 0.6969, 0.8891], ["La", 0.1662, 0.8184, 0.8347], ["O", 0.6165, 0.6416, 0.7523], ["Be", 0.3339, 0.5052, 0.7022], ["Be", 0.8317, 0.0004, 0.635], ["O", 0.4071, 0.8356, 0.6188], ["La", 0.4792, 0.0404, 0.8698], ["O", 0.3943, 0.0192, 0.8207], ["Be", 0.775, 0.1942, 0.7132], ["Be", 0.7104, 0.974, 0.8763], ["La", 0.8155, 0.4299, 0.6625], ["Be", 0.9251, 0.7607, 0.8826], ["O", 0.2392, 0.9657, 0.8775], ["O", 0.7867, 0.6115, 0.6807], ["O", 0.1563, 0.1608, 0.8283], ["La", 0.897, 0.0195, 0.7543], ["O", 0.9801, 0.0231, 0.6286], ["O", 0.8452, 0.5226, 0.7348], ["La", 0.6543, 0.7063, 0.6611], ["O", 0.8809, 0.2942, 0.6914], ["La", 0.7015, 0.1952, 0.9267], ["La", 0.0273, 0.2906, 0.8062], ["La", 0.3835, 0.6027, 0.8554], ["Be", 0.1723, 0.6791, 0.9548], ["Be", 0.1679, 0.1702, 0.9534], ["O", 0.4782, 0.5255, 0.6922], ["O", 0.6306, 0.9439, 0.8474], ["Be", 0.8685, 0.9746, 0.6942], ["O", 0.6784, 0.2382, 0.8775], ["O", 0.3298, 0.563, 0.7326], ["La", 0.1029, 0.4126, 0.931], ["O", 0.9044, 0.4054, 0.911], ["O", 0.7422, 0.6042, 0.7983], ["O", 0.4569, 0.1664, 0.9177], ["O", 0.5087, 0.5213, 0.9607], ["O", 0.4594, 0.3401, 0.7632], ["Be", 0.7434, 0.6793, 0.7711], ["La", 0.4242, 0.3202, 0.6535], ["Be", 0.6805, 0.6448, 0.8909], ["O", 0.1549, 0.8307, 0.6302], ["O", 0.4737, 0.0281, 0.9596], ["O", 0.6873, 0.8674, 0.6244], ["Be", 0.2664, 0.3058, 0.8392]]}, "definitions": "The barrier for holes is the channel's valence edge less the insulator's, and that for electrons is the insulator's conduction edge less the channel's. By our own rule, the glass's valence edge passes over one filled level for every 20 anions, which in oxides usually puts it 0.2 to 0.7 eV under the highest, and with nitrogen can put it further. Its conduction edge passes over up to as many empty levels that are spread over fewer than ten atoms.", "run_times": ["r²SCAN and HSE06 on the channel's crystal (4 atoms): 11 s on 16 vCPUs (Intel Xeon).", "melt, quench and vibrations of the glass with PET-MAD, 6 runs (108 atoms): 2,262 to 2,686 s each on 4 vCPUs (AMD EPYC).", "r²SCAN relaxation of the glass in the DFT code, 6 runs (108 atoms): 210 to 685 s each on 16 vCPUs (AMD EPYC, Intel Xeon).", "levels of the glass in the DFT code, once with HSE06 and twice with dielectric-dependent PBE0, 6 runs (108 atoms): 259 to 440 s each on 16 vCPUs (AMD EPYC, Intel Xeon).", "melt and quench of the insulator on the channel with PET-MAD, 10 runs (292 atoms): 584 to 3,236 s each on 16 vCPUs (AMD EPYC, Intel Xeon).", "r²SCAN relaxation of the stack in the DFT code, 10 runs (382 atoms): 507 to 2,260 s each on 16 vCPUs (Intel Xeon)."]}